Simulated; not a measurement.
{"formula": "CdMnPuO6", "space_group": "P-31c", "property": "magnetic ground state among collinear orders", "method": {"name": "r²SCAN+U (U = 1.7 eV on Mn and 1 eV on Pu)", "program": "dft", "known_error": "On oxides and halides with a U in our tests, it told rightly whether a magnet has a net moment or is an antiferromagnet in 158 of 184, missed measured ordered moments by 0.3 μB on average, and gave an order to 10 of 11 that really have none."}, "notes": ["The moments are spins alone, and a site's is that within a sphere whose radius is about 0.4 of its atom's shortest bond.", "The values with spin–orbit coupling rest on a further run, with no atom moved and the spins started along c. All the others leave it out. A small change in an actinide's spin doesn't show that the coupling matters little.", "The moments on plutonium are the spins alone, without the orbital moment, which opposes the spin and is usually as large or larger. The real moments on plutonium, and their order, may be quite different, or they may vanish.", "In our tests on oxides, the gap in r²SCAN with a U missed measured ones by 0.5 eV on average, and was about as often too wide as too narrow.", "With spin–orbit coupling a gap in r²SCAN+U is usually too narrow, so it needn't be nearer the real one than the gap without."], "caution": "Some of these results are doubtful; see the notes after them.", "values": {"magnetic_order": "ferromagnetic", "kind_of_order_is_decided_in_this_method": true, "net_moment_μB_per_formula_unit": 5.0, "magnetisation_T": 0.51, "site_moments_μB": {"Mn": 2.6, "Pu": 2.24, "O": -0.1}, "with_spin_orbit": {"sizes_of_spin_moments_μB": {"Mn": 2.6, "Pu": 2.05}, "net_spin_moment_μB_per_formula_unit": 4.91}, "without_it_on_the_same_k_points": {"sizes_of_spin_moments_μB": {"Mn": 2.6, "Pu": 2.24}, "net_spin_moment_μB_per_formula_unit": 5.0}, "list_of_orders": [{"order": "parallel spins", "energy_meV_per_magnetic_atom": 0}, {"order": "spins opposed in none of the Mn–Pu pairs at 3.03 Å and half at 4.76 Å", "energy_meV_per_magnetic_atom": 0.7}, {"order": "spins opposed in none of the Mn–Pu pairs at 3.03 Å and all at 4.76 Å", "energy_meV_per_magnetic_atom": 1.4}, {"order": "spins opposed in 1/3 of the Mn–Pu pairs at 3.03 Å and none at 4.76 Å", "energy_meV_per_magnetic_atom": 15.4}, {"order": "spins opposed in all of the Mn–Pu pairs at 3.03 Å and none at 4.76 Å", "energy_meV_per_magnetic_atom": 65}, {"order": "Mn opposed to Pu (spins opposed in all of the Mn–Pu pairs at 3.03 Å and all at 4.76 Å)", "energy_meV_per_magnetic_atom": 65}]}, "structure": {"cell": {"a": 5.242, "c": 9.512}, "sites": [["Cd", "2b", 0, 0, 0], ["Mn", "2c", "1/3", "2/3", 0.25], ["Pu", "2d", "2/3", "1/3", 0.25], ["O", "12i", 0.0227, 0.3713, 0.1395]], "relaxed_in": "r²SCAN+U (U = 1.7 eV on Mn and 1 eV on Pu)", "starting_structure": "a calculated one from the Alexandria database"}, "ground_state": {"method": "r²SCAN+U", "program": "dft", "energy_above_hull_meV_per_atom": 132}, "notes_on_the_results": {"notes": ["By their coarse meshes of k-points, the list's energies can be several meV off.", "This is the lowest state found from 15 collinear starts. The list's distances and energies, per Mn or Pu atom, are from rougher runs with fewer k-points, on the structure relaxed from parallel spins. With the full k-points, and relaxed only where that promised a gain, the best other state lies 0.7 meV per Mn or Pu atom higher. The list leaves out further states, from +16.4 up.", "The electrons with a U may settle in several states, and this is the lowest that a search found in this cell."]}}